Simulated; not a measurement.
{"formula": "CaSbF5", "space_group": "Cc", "property": "second-order optical susceptibility", "method": {"name": "r²SCAN perturbation theory to third order, for the electrons at low frequency with the ions held", "program": "The DFT code, with our own scripts for the figures over directions", "known_error": "In our tests on 17 crystals with gaps over 1.5 eV in r²SCAN, a main entry was typically 15% from the one measured with infrared light and at worst 3 times it, in NaNO₂, and small entries were far rougher."}, "notes": ["The response has local fields but no excitons, and keeps r²SCAN's own gap, which is about 5.3 eV on its k-mesh, though a mesh can miss the band edges.", "d is half of χ⁽²⁾, in Voigt's notation with x along a, y along b and z normal to both. Symmetry, and Kleinman's at low frequency, gives the entries that aren't listed, and all change sign in the inverted crystal.", "A powder's d is Kurtz and Perry's root mean square over orientations, which ignores phase matching. The largest d is a size, without its sign.", "The values leave out spin–orbit coupling.", "The remaining notes are on the crystal's structure and ground state.", "The gap of a halide in r²SCAN is typically 25 to 35% too narrow, by our tests."], "values": {"powder_d_pm_per_V": 0.55, "largest_d_with_pump_and_harmonic_polarised_alike_pm_per_V": 0.77, "light_polarised_for_that_d": "at θ = 36° from z and φ = 113° from x", "d_pm_per_V": {"d11": -0.64, "d13": 0.49, "d33": -0.48, "d32": -0.48, "d31": 0.29, "d12": -0.01}, "refractive_indices_for_light_polarised": {"at θ = 53° from z and φ = 180° from x": 1.494, "along b": 1.544, "at θ = 37° from z and φ = 0° from x": 1.554}, "miller_ratio_pm_per_V": 0.226}, "structure": {"cell": {"a": 8.474, "b": 6.853, "c": 8.443, "beta": 108.54}, "sites": [["Ca", "4a", 0, 0.004, 0], ["Sb", "4a", 0.013, 0.4553, 0.7748], ["F", "4a", 0.0238, 0.1218, 0.7555], ["F", "4a", 0.2315, 0.4982, 0.9798], ["F", "4a", 0.2614, 0.0775, 0.1513], ["F", "4a", 0.4438, 0.1604, 0.4586], ["F", "4a", 0.4496, 0.2149, 0.8578]], "relaxed_in": "r²SCAN", "starting_structure": "a calculated one from the Materials Project"}, "ground_state": {"method": "r²SCAN", "program": "dft", "energy_above_hull_meV_per_atom": 61, "magnetic_order": "none"}, "notes_on_the_results": {"notes": ["Miller's ratio is the powder's d over the cube of the mean linear susceptibility. The run bounds its own numerical error at 0.01 pm/V in an entry of d.", "The remaining notes are on the crystal's structure and ground state.", "The crystal's relaxation began in space group P1 with 14 atoms in the primitive cell, and ended within 0.03 Å of the higher symmetry of space group Cc.", "Another structure of this formula, one from the Materials Project in space group Cmcm, lies 51 meV per atom below the crystal."]}, "run_times": {"this_property": ["r²SCAN DFPT Raman tensors and χ⁽²⁾ with their ground state (14 atoms, 18 k-points, 144-point k-mesh for the field's response in a reduced basis): 19 min on 16 vCPUs (AMD EPYC)."]}}